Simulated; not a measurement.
{"formula": "Sc5RuAu4", "space_group": "P4/mmm", "property": "optical response and colour of a metal", "method": {"name": "r²SCAN", "program": "dft", "known_error": "In our tests on 21 metals, its reflectance near 633 nm missed the measured one by 4 percentage points in the median, but by 19 to 28 in copper, TiN and AuAl₂, and in an earlier test by 38 in VN."}, "notes": ["The spectrum is that of independent particles, without local fields or spin–orbit coupling. The free electrons' damping isn't calculated, but taken as 0.1 eV. The transitions between bands are smeared by 0.1 eV, and their lifetimes, which would smooth peaks and dips, are left out.", "A reflectance is a flat surface's at normal incidence, and the colour is that of its mirror reflection in daylight. They and ε are means over polarisations. The film is free-standing and has that mean ε, and the sunlight is AM1.5G. The sphere is far smaller than the wavelength, and a value for a range is a mean over photon energy.", "r²SCAN puts the filled d bands of Au too high, so any transitions from them begin too low, in a true metal by some tenths of an eV.", "The lowest plasmon is taken as the first energy at which ε₁ rises through zero with an ε₂ under 2, or under 5 if that zero is sharp. The strongest peak of energy loss can lie far higher. Over 8 eV ε₁ often grazes zero, so the plasmon can be many eV wide, and another zero could have counted. Its energy hasn't been tested against measurement."], "values": {"unscreened_plasma_energy_of_free_electrons_eV": 5.18, "least_unscreened_plasma_energy_over_polarisations_eV": 5.12, "polarisation_of_plasmon_and_onset": "none, as they are those of the mean ε", "lowest_plasmon_eV": 12.13, "interband_onset_eV": null, "reflectance_percent": {"450 nm": 34, "550 nm": 40, "633 nm": 44, "650 nm": 46}, "permittivity_at_633_nm": {"ε1": -1.4, "ε2": 8.9}, "interband_ε2": {"0.5 eV": 51, "0.75 eV": 19, "1 eV": 14, "1.25 eV": 17, "1.5 eV": 9.8, "2 eV": 8.7, "3 eV": 8.4, "5 eV": 8.3}, "plasmonic_quality_−ε1/ε2_at_633_nm": 0.16, "colour_CIELAB": {"L*": 70, "a*": 3, "b*": 8, "C*": 8}, "sunlight_absorbed_by_an_opaque_piece_percent": 42, "daylight_through_a_10_nm_film_percent": 45, "width_of_hyperbolic_range_eV": 0.0, "absorption_of_a_small_sphere_in_water_um2_per_um3": {"400 to 700 nm": 23, "700 to 1350 nm": 8.6}, "mean_interband_ε2_from_800_to_2500_nm": 19}, "structure": {"cell": {"a": 3.318, "c": 17}, "sites": [["Sc", "1a", 0, 0, 0], ["Sc", "2g", 0, 0, 0.2051], ["Sc", "2g", 0, 0, 0.4108], ["Ru", "1d", 0.5, 0.5, 0.5], ["Au", "2h", 0.5, 0.5, 0.1012], ["Au", "2h", 0.5, 0.5, 0.3066]], "relaxed_in": "r²SCAN", "starting_structure": "a calculated one from the Alexandria database"}, "ground_state": {"method": "r²SCAN", "program": "dft", "energy_above_hull_meV_per_atom": 9, "magnetic_order": "none"}, "notes_on_the_results": {"notes": ["The free electrons' plasma energy is 5.18 eV (5.1 across c and 5.3 along c). The mean ε₁ first rises through zero at 2.27 eV, but with an ε₂ of 8.5 that is too damped to count as a plasmon. The lowest zero that is sharp, or has little loss, is the plasmon at 12.13 eV.", "Up to 8 eV, the mean ε₂ of the transitions between bands has local peaks of 12 at 3.9 eV and 11 at 5.8 eV. It is already over 1 at 0.3 eV, the lowest energy that is looked at, so no onset is given. A clear window, in which it stays under 1 just above the plasmon, is looked for only where the plasmon lies under 5 eV.", "At 633 nm, depending on the polarisation, it reflects 42% across c and 48% along c, a contrast of 6 points.", "Between 0.5 and 5 eV, a small sphere of it in water absorbs with its most prominent peak at 2.28 eV, where its cross-section for each volume is 26 μm² per μm³ and ε is −0.85 + 6.2i for the polarisation that absorbs most. By 5 eV that cross-section has risen further, to 50. The sphere's plasmon needs ε₁ near −3.5 and a small ε₂.", "From 4.27 eV to 4.79 eV, ε₁ is negative for one polarisation and positive for another, and that is the widest of several such stretches. But to count as hyperbolic it has to be larger in size than ε₂ in both, and no such range is 0.05 eV wide. Within that stretch it comes nearest at 4.52 eV, where ε is 1.3 + 11i across c and −0.72 + 9.1i along c."]}, "run_times": {"this_property": ["r²SCAN single point with independent-particle optics (10 atoms, 324 k-points, 162-point k-mesh for the optics, 163 bands, k·p interpolation between the k-points): 1.9 min on 4 vCPUs (AMD EPYC)."]}}